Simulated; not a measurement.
{"formula": "C8H8Cu2N8", "space_group": "P2_1/c", "property": "point defect", "of": {"defect": "O on N's site", "site": ["N", "4e", 0.0555, 0.2013, 0.7207]}, "method": {"name": "HSE06 supercell at one k-point, with the atoms held where r²SCAN+rVV10 left them after a search in PBEsol, and corrected for its size", "program": "VASP 6.6.1, with our DFT code for the band gap and the permittivities, and pydefect 0.10.1 for the correction"}, "notes": ["Charges from +1 to −1 were calculated, in a supercell of 104 atoms whose images lie 8.4 Å apart. There, at one mean-value k-point, away from Γ, VASP relaxed twelve defect structures with PBEsol, and then, with r²SCAN+rVV10, the best at each charge that the defect held. A relaxation stops, often at its first step in the second functional, once it is predicted to gain under 4 meV more in the first or 8 meV in the second, and that gain is counted. One that runs out of steps may have up to 50 meV left. The size correction (after Kumagai and Oba) uses a static permittivity of 3.6 to 3.9 by axis. Of three sites it is on the one that is lowest at a charge of +1, by 2.05 and 3.80 eV in PBEsol. Its other charges were started only there, and on another site its levels may differ. Of the four sites that N has, only three were calculated.", "Only the nearest neighbours are listed, so longer bonds may be left out.", "The remaining notes are on the crystal's structure and ground state.", "The gap in r²SCAN+rVV10 is typically 20 to 30% too narrow, by our tests."], "caution": "Some of these results are doubtful; see the notes after them.", "values": {"host_band_gap_eV": 4.09, "stable_charges": [1, 0], "transition_levels": [{"charges": "+1/0", "above_valence_band_eV": 2.5, "below_conduction_band_eV": 1.59}]}, "structure": {"cell": {"a": 5.961, "b": 12.711, "c": 8.429, "beta": 118.93}, "sites": [["Cu", "4e", 0.038, 0.1526, 0.4962], ["C", "4e", 0.0302, 0.0286, 0.0878], ["C", "4e", 0.0597, 0.2461, 0.3364], ["C", "4e", 0.4382, 0.5622, 0.8049], ["C", "4e", 0.479, 0.1013, 0.2545], ["N", "4e", 0.0555, 0.2013, 0.7207], ["N", "4e", 0.2914, 0.5657, 0.1319], ["N", "4e", 0.304, 0.0234, 0.2118], ["N", "4e", 0.3176, 0.0388, 0.6004], ["H", "4e", 0.0227, 0.6115, 0.4368], ["H", "4e", 0.0694, 0.0083, 0.8468], ["H", "4e", 0.3504, 0.637, 0.8017], ["H", "4e", 0.4294, 0.1803, 0.202]], "relaxed_in": "r²SCAN+rVV10", "starting_structure": "a measured one from the Crystallography Open Database"}, "ground_state": {"method": "r²SCAN+rVV10", "program": "our DFT code", "energy_above_hull_meV_per_atom": 247, "magnetic_order": "none"}, "notes_on_the_results": {"notes": ["VASP then ran HSE06 on three of the defect's structures and on the perfect cell, with the atoms held. Those are the states that were stable in r²SCAN or might become so, and the hybrid hasn't tested any other charge. The valence-band top is the perfect cell's highest level, moved by r²SCAN's step from its k-point to the true top, and the gap of 4.1 eV is HSE06's by our DFT code.", "As the Fermi level rises through the gap, the defect's charge goes from +1 to 0. (+1/0) lies 2.50 eV above the valence-band top and 1.59 eV below the conduction-band bottom. No negative state was found to be stable in the gap (though the crossing (0/−1) lies only 0.31 eV inside the conduction band).", "Counting from the valence-band top, the study from r²SCAN+rVV10's energies, in the same gap, has (+1/0) at 2.39 eV; (0/−1) at 3.90 eV.", "At a charge of +1, it has 1 C at 1.16 Å, where N had 1 C at 1.17 Å, and lies 0.4 Å off the site. At a charge of 0, with one unpaired electron and 76% of the atoms' spin on one C and one O, it has 1 C at 1.22 Å, where N had 1 C at 1.17 Å, and lies 0.3 Å off the site.", "At a charge of +1, HSE06 leaves a force of 1.2 eV/Å, net of any in the perfect cell, on an atom, so that state might gain up to some tenths of an eV by relaxing.", "HSE06 often makes so wide a gap too narrow, by a few tenths of an eV or, in the widest, by over 2 eV, so levels may lie further from one edge or both than is given, and one just inside the true gap may be missed."], "on_the_method": {"known_error": "Twenty donors' levels were 0.13 eV from measured ones on average, but the eight deeper than 0.1 eV were 0.3 off and the worst 1.2."}}, "run_times": {"this_property": ["Our DFT code, r²SCAN single point, 2 runs (52 atoms): 8 s (24 k-points) and 11 s (90 k-points) on 16 vCPUs (AMD EPYC).", "Our DFT code, r²SCAN single point with band energies, 3 runs (52 atoms): from 10 s (24 k-points, bands at 22 k-points) to 23 s (24 k-points, bands at 60 k-points) on 16 vCPUs (AMD EPYC), summing to 43 s.", "Our DFT code, HSE06 single point with band energies (52 atoms, 24 k-points, bands at 4 k-points): 3.0 min on 32 vCPUs (AMD EPYC).", "Our DFT code, r²SCAN DFPT Γ-point phonons, permittivity and Born charges with their ground state (52 atoms, 40 k-points, further k-points of its own for the field's response): 3.8 min on 16 vCPUs (AMD EPYC).", "pydefect, finite-size charge corrections, 13 runs: 2 to 4 s each on 4 vCPUs (AMD EPYC), summing to 34 s.", "Its runs, timed or not, include those on the perfect crystal, and the semilocal search for the defect's structures."]}}